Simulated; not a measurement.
{"formula": "Ca2NbMoO6", "space_group": "C2/m", "property": "electronic permittivity and Born charges", "method": {"name": "HSE06 perturbation theory, with the ions held, on the structure from r²SCAN+U (U = 2.7 eV on Mo), in its magnetic order and averaged over that order's domains", "program": "dft", "known_error": "In our tests of HSE06 on 15 magnetic insulators, beside four in which it gave no value or didn't finish, the electronic permittivity was typically 6% from the measured one, and no crystal's mean error was much over 10%, except in two compounds of Eu, whose values were 20 and 51% too high, but no tested crystal had a moment on a 4d or 5d metal."}, "notes": ["The indices and the reflectance, at normal incidence, hold well below the gap and above the vibrations, and the polarisability is by Clausius and Mossotti's relation. A single permittivity is a mean over directions, and the single index and the reflectance follow from the mean electronic permittivity. The principal indices are listed lowest first, and the birefringence is their spread.", "Tensors have x along a and y in the plane of a and b, and a Born tensor is that of the atom at its site's listed position, with a row for each direction of the field. An element's sites are numbered in the structure's order.", "The structure's stability wasn't tested in HSE06.", "The remaining notes are on the crystal's structure and ground state.", "A non-collinear magnetic order, of which none was calculated, may be lower.", "The gap in r²SCAN+U may be too narrow, but a U on Mo or W can also open a gap in a crystal that is really a metal.", "r²SCAN+U can choose the wrong magnetic order, or give one to a crystal that really has none."], "structure": {"cell": {"a": 9.619, "b": 5.617, "c": 5.599, "beta": 125.11}, "sites": [["Ca", "4i", 0.2505, 0, 0.772], ["Nb", "2a", 0, 0, 0], ["Mo", "2d", 0, 0.5, 0.5], ["O", "4i", 0.2403, 0, 0.3474], ["O", "8j", 0.0598, 0.2451, 0.8186]], "relaxed_in": "r²SCAN+U (U = 2.7 eV on Mo)", "starting_structure": "a calculated one from the Alexandria database"}, "values": {"electronic_permittivity": 5.53, "refractive_index": 2.35, "principal_refractive_indices": [2.304, 2.372, 2.381], "birefringence": 0.077, "reflectance_below_the_gap": 0.163, "electronic_polarisability_Å3_per_formula_unit": 17.8, "electronic_permittivity_tensor": [[5.38, 0, -0.14], [0, 5.67, 0], [-0.14, 0, 5.55]], "born_charges_e": [{"site": "Ca", "mean": 2.52, "tensor": [[2.46, 0, -0.02], [0, 2.53, 0], [-0.14, 0, 2.56]]}, {"site": "Nb", "mean": 7.81, "tensor": [[8.08, 0, 1.19], [0, 7.78, 0], [-1.35, 0, 7.57]]}, {"site": "Mo", "mean": 3.33, "tensor": [[3.43, 0, 0.08], [0, 3.1, 0], [0.13, 0, 3.47]]}, {"site": "O1", "mean": -2.71, "tensor": [[-3.36, 0, -1.71], [0, -1.45, 0], [-1.23, 0, -3.31]]}, {"site": "O2", "mean": -2.69, "tensor": [[-2.43, -0.99, 0.55], [-1.31, -3.26, 1.09], [0.99, 1.19, -2.38]]}]}, "ground_state": {"method": "r²SCAN+U", "program": "dft", "energy_above_hull_meV_per_atom": 0, "magnetic_order": "antiferromagnetic"}, "run_times": {"this_property": ["HSE06 single point (20 atoms, 24 k-points, spin-polarised): 33 s on 16 vCPUs (Intel Xeon).", "HSE06 DFPT permittivity and Born charges with their ground state (20 atoms, 24 k-points, further k-points of its own for the field's response, spin-polarised): 15 min on 32 vCPUs (Intel Xeon).", "Together these used 8.0 vCPU-hours."]}}